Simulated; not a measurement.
{"formula": "CdPtGeO5", "space_group": "C2/c", "property": "point defect", "of": {"defect": "In on Cd's site"}, "method": {"name": "r²SCAN supercell at one k-point, searched from several starting structures in PBEsol, corrected for its size, and set against HSE06's band edges", "program": "VASP 6.6.1, with our DFT code for the band edges and the permittivity, and pydefect 0.10.1 for the correction"}, "notes": ["Charges from +1 to −1 were calculated, in a supercell of 80 atoms whose images lie 10.1 Å apart. There, at one mean-value k-point, away from Γ, VASP relaxed eleven defect structures with PBEsol, and then, with r²SCAN, the best at each charge that the defect held. A relaxation stops, often at its first step in the second functional, once it is predicted to gain under 4 meV more in the first or 8 meV in the second, and that gain is counted. One that runs out of steps may have up to 50 meV left. The size correction (after Kumagai and Oba) uses a static permittivity of 9.5 to 16.1 by axis.", "Only the nearest neighbours are listed, so longer bonds may be left out.", "The remaining notes are on the crystal's structure and ground state.", "The gap of an oxide of Zn, Cd, In or tetravalent Sn in r²SCAN is often half the real one."], "caution": "Some of these results are doubtful; see the notes after them.", "values": {"host_band_gap_eV": 2.36, "stable_charges": [1, 0], "further_charges_may_be_stable": true, "transition_levels": [{"charges": "+1/0", "above_valence_band_eV": 1.82, "below_conduction_band_eV": 0.55, "kind": "electron localised at the defect"}], "formation_energy_with_fermi_level_at_valence_band_top_eV": {"+1": 0.52, "0": 2.33}, "formation_energy_with_fermi_level_in_mid_gap_eV": 1.7, "growth_for_these_energies": {"chemical_potentials_from_elements_at_0_K_eV": {"In": -4.55, "Cd": -2.4}, "in_equilibrium_with": ["the phases into which the crystal would decompose, in its place", "solid GeO₂ from the Materials Project", "solid Cd₂Ge₃O₈ from Alexandria", "solid Cd₂Pt₃O₈ (structure by analogy)", "solid CdPt₃O₆ from the Materials Project", "solid Pt₂In₂O₇ from the Materials Project"]}, "unpaired_electrons": {"+1": 0, "0": 1}, "capture_of_a_carrier": {"charge_before": 0, "captures": "hole", "zero_phonon_line_eV": 1.82, "relaxation_energy_eV": 0.75, "mean_phonon_energy_meV": 64, "huang_rhys_factor": 11.7, "classical_barrier_to_nonradiative_capture_eV": 0.38, "emission_peak_if_radiative_eV": 1.06, "emission_width_at_300_K_eV": 0.56}}, "structure": {"cell": {"a": 6.69, "b": 8.858, "c": 7.206, "beta": 114.86}, "sites": [["Cd", "4e", 0, 0.3355, 0.25], ["Pt", "4a", 0, 0, 0], ["Ge", "4e", 0, 0.6848, 0.25], ["O", "4e", 0, 0.0933, 0.25], ["O", "8f", 0.1149, 0.2054, 0.6159], ["O", "8f", 0.1835, 0.4458, 0.9252]], "relaxed_in": "r²SCAN", "starting_structure": "a calculated one from the Alexandria database"}, "ground_state": {"method": "r²SCAN", "program": "our DFT code", "energy_above_hull_meV_per_atom": 38, "magnetic_order": "none"}, "notes_on_the_results": {"notes": ["Aligned by the mean electrostatic potential, HSE06's valence-band top lies 0.92 eV below r²SCAN's, and its conduction-band bottom 0.48 eV above r²SCAN's, whose gap is 0.97 eV with the supercell's settings. These values leave out spin–orbit coupling, which widens the ground state's gap by 0.07 eV. Unless it is said below, a deep level stays put while those edges move, so its depth changes by that edge's shift.", "At the level (+1/0) the electron is localised on a single Pt (one with 6 O neighbours). Its energy is taken from the orbital that it fills, in the distorted cell with that orbital empty, since r²SCAN would spread it out, and moves with the conduction-band bottom from r²SCAN to HSE06. It isn't clear whether one of its orbitals shifts with a band edge from r²SCAN to HSE06, which leaves its acceptor level (between 1.72 and 2.36 eV above the valence-band top) unsettled.", "At a charge of +1, it has 7 O at 2.07 to 2.52 Å, where Cd had 7 O at 2.15 to 2.68 Å. At a charge of 0 the defect has the localised electron. 55% of its orbital is on one Pt, with 32% in all on four O nearby. The Pt's 6 bonds to O, of 1.98 to 2.02 Å, change by between −0.01 and +0.13 Å.", "By these energies the crystal can't form from O₂ at 1000 K and 1 bar (−1.10 eV for O), so, of the growths that its competing phases allow, the one that needs the least of that gas is taken, whether or not it is the best. These energies put the crystal 38 meV per atom above its competing phases of other formulas, so it is taken as level with them, which narrows the chemical potentials' range or fixes them.", "At a charge of 0 the defect can capture a hole from the valence-band top, which frees 1.82 eV. The atoms then move, by 2.6 amu^½ Å in mass-weighted distance, and give 0.75 eV to phonons, so the emission peaks at 1.06 eV. Of that relaxation, 0.15 eV is the correction for the cell's size, mostly for the ions' polarisation beyond it. The motion and its forces are only those within the cell. By the forces that set off that motion, the phonons' mean energy is 64 meV, and so the Huang–Rhys factor is 12. That makes the band 0.52 eV wide at half its height in the cold, and 0.56 eV at 300 K. The two states' parabolas cross 0.38 eV up, which is the classical barrier to capture without light. Any error in HSE06's gap passes into these energies. Stiff modes rule the phonons' mean energy, so the Huang–Rhys factor is a lower bound. In our tests in GaN, this method's emission peaks were 0.15 to 0.9 eV too low.", "At a charge of −1 the extra electrons spread widely from each of the search's usual starting structures that settled in PBEsol, whose conduction band lies too low. A DX centre isn't ruled out.", "These further numbers aren't settled. A state at a charge of −1 isn't counted, since this method can't put a further, loosely held electron on the same footing as the trapped first one. If it is counted, then by r²SCAN's own states, at +1 and −1, without the trapped one, (+1/−1) lies 0.17 eV below the conduction-band bottom. A carrier in a wide orbital is counted from its band edge there, and moves with it from r²SCAN to HSE06. The energy of so spread an electron depends on the cell. At its one k-point, the perfect crystal's lowest empty level lies 0.34 eV above the conduction-band bottom.", "By this method an electron also traps itself in the perfect crystal, by 0.24 eV, so no more than the rest of its depth binds it to the defect."], "on_the_method": {"known_error": "Twenty donors' levels were 0.15 eV from measured ones on average, but the seven deeper than 0.1 eV were 0.4 off and the worst 1.4; formation energies were 0.5 eV off for Schottky and Frenkel pairs, nearly all in halides, and a like calculation of neutral oxygen vacancies was 0.8 eV off."}}, "run_times": {"this_property": ["Our DFT code, r²SCAN single point (16 atoms, 48 k-points): 11 s on 4 vCPUs (Intel Xeon).", "Our DFT code, HSE06 single point with band energies (16 atoms, 84 k-points, bands at 4 k-points): 83 s on 16 vCPUs (AMD EPYC).", "Our DFT code, r²SCAN single point with band energies (16 atoms, 120 k-points, bands at 4 k-points): 18 s on 4 vCPUs (Intel Xeon).", "Our DFT code, r²SCAN DFPT Γ-point phonons, permittivity and Born charges with their ground state (16 atoms, 144 k-points, further k-points of its own for the field's response): 2.0 min on 16 vCPUs (AMD EPYC).", "pydefect, finite-size charge corrections, 16 runs: 2 to 3 s each on 4 vCPUs (Intel Xeon), summing to 34 s.", "Its runs, timed or not, include those on the perfect crystal, and any on an element, but not those behind its hull of competing phases."]}}